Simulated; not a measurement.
{"formula": "Li2Np2VS6", "space_group": "C2/m", "property": "relaxed structure and formation energy", "method": {"name": "r²SCAN", "program": "dft", "known_error": "On compounds of Pa to Cm in our tests, with or without rVV10, it missed over 50 measured formation enthalpies by 0.07 to 0.08 eV per atom and 147 volumes by 2.2% on average."}, "notes": ["A learned potential took the relaxation's first steps, and DFT finished it. No distortion of lower symmetry was looked for, except any that an order of spins or orbitals brings, so the crystal may be unstable against one.", "The values with spin–orbit coupling rest on a further run, with no atom moved and the spins started along c. All the others leave it out. With Pa to Cm we haven't tested the coupling's effect on the formation energy against measurement, and it can differ much between functionals and between programs.", "The hull is built from a list of measured and predicted phases of these elements, in the same method. Most of those were relaxed by a learned potential and then loosely by DFT, which in a few left the potential's cell as it was.", "In our tests the cohesive energies of 22 transition metals missed by 0.4 eV per atom on average, and a compound carries its elements' errors in proportion.", "In our tests the cohesive energies of Th to Cm missed by up to 1 eV per atom.", "A label such as S1 counts that element's sites, in the structure's order.", "The formation energy is relative to bcc Li, α-Np, bcc V and orthorhombic S₈.", "Our list of phases has no other structure of this formula, so none was compared.", "A partly filled 5f shell has several states in r²SCAN, and a calculation can end in one that is up to 0.1 eV per atom above the lowest, with another gap and another ranking of the magnetic orders.", "The moments on neptunium are the spins alone, without the orbital moment, which opposes the spin and is usually as large or larger. The real moments on neptunium, and their order, may be quite different, or they may vanish.", "Neptunium has no stable isotope, so this crystal is radioactive.", "r²SCAN can choose the wrong magnetic order, or give one to a crystal that really has none."], "caution": "Some of these results are doubtful; see the notes after them.", "structure": {"cell": {"a": 6.647, "b": 11.442, "c": 6.488, "beta": 108.26}, "sites": [["Li", "4g", 0, 0.1558, 0], ["Np", "4h", 0, 0.3354, 0.5], ["V", "2c", 0, 0, 0.5], ["S", "4i", 0.2322, 0, 0.2609], ["S", "8j", 0.2295, 0.1613, 0.738]], "relaxed_in": "r²SCAN", "before_relaxation": {"source": "a calculated one from the Alexandria database", "space_group": "C2/m", "cell": {"a": 6.566, "b": 11.251, "c": 6.49, "beta": 108.44}, "sites": [["Li", "4g", 0, 0.1617, 0], ["Np", "4h", 0, 0.3358, 0.5], ["V", "2c", 0, 0, 0.5], ["S", "4i", 0.227, 0, 0.2601], ["S", "8j", 0.2309, 0.1587, 0.738]]}}, "values": {"formation_energy_eV_per_atom": -1.676, "energy_above_hull_meV_per_atom": 55, "cohesive_energy_eV_per_atom": 4.79, "band_gap_eV": 0.36, "gap_is_direct": false, "least_direct_gap_eV": 0.37, "density_g_per_cm3": 5.18, "volume_Å3_per_atom": 21.3, "magnetic_order": "ferromagnetic", "kind_of_order_is_decided_in_this_method": false, "net_moment_μB_per_formula_unit": 9.0, "formation_energy_with_spin_orbit_eV_per_atom": -1.67, "band_gap_with_spin_orbit_eV": 0.3, "dimensions_of_bonding": 3, "is_polar": false, "nearest_neighbours_Å": {"V–S": 2.51, "Li–S": 2.61, "Np–S": 2.68}, "neighbours": {"Li": "6 S (2 at 2.61, 2 at 2.62 and 2 at 2.93 Å) [LiS₆ octahedron, uneven bonds, angles 87 to 95°]", "Np": "6 S (2 at 2.68, 2 at 2.71 and 2 at 2.72 Å) [NpS₆ octahedron, angles 83 to 96°]", "V": "6 S (2 at 2.51 and 4 at 2.58 Å) [VS₆ octahedron]", "S1": "1 V at 2.51 Å, 2 Li at 2.61 Å and 2 Np at 2.72 Å", "S2": "1 V at 2.58 Å, 2 Li at 2.62 and 2.93 Å and 2 Np at 2.68 and 2.71 Å"}, "shortest_distances_of_other_pairs_Å": {"Li–Li": 3.57, "Li–V": 3.7, "Np–Np": 3.77, "Np–V": 3.82, "Li–Np": 3.84}, "lowest_mixture_of_other_formulas": [{"formula": "Np3S5", "space_group": "Pnma", "share_of_atoms": 0.364, "formation_energy_eV_per_atom": -2.105, "structure_is_from": "the Materials Project"}, {"formula": "LiVS2", "space_group": "P-3m1", "share_of_atoms": 0.364, "formation_energy_eV_per_atom": -1.368, "structure_is_from": "the Materials Project"}, {"formula": "Li2NpS3", "space_group": "Cmmm", "share_of_atoms": 0.273, "formation_energy_eV_per_atom": -1.715, "structure_is_from": "our own calculations"}], "energy_above_that_mixture_meV_per_atom": 55}, "notes_on_the_results": {"notes": ["Through its 6 S, Li shares edges with 3 Li, 4 Np and 2 V, and corners with 4 Np and 2 V. Through its 6 S, Np shares edges with 4 Li, 3 Np and 3 V, and corners with 4 Li. Through its 6 S, V shares edges with 4 Li and 6 Np, and corners with 4 Li.", "The magnetic order is undecided, since the lowest states are too close to rank with confidence.", "The band gap is indirect, from the zone-boundary point k = (0, 0, 0.5) to Γ. Both edges of the gap belong to the majority spin. The least direct gap within one spin lies at the zone-boundary point k = (0, 0, 0.5). r²SCAN puts the filled 5f levels of neptunium too high and the empty ones too low, so the real gap may be much wider than r²SCAN's. Here k is in the reciprocal axes of the conventional cell.", "Spin–orbit coupling changes the gap by at most a third, and on average narrows the direct gaps by under a third of the least one, so the bands are taken not to be inverted by it."]}, "run_times": {"relaxation_and_ground_state": ["The learned potential PET-OMat, first guess at the structure, which DFT may not use (11 atoms): 11 s on 4 vCPUs (AMD EPYC).", "r²SCAN single point, 5 runs (11 atoms, spin-polarised): from 23 s to 86 s (both of those: 60 k-points, light settings) on 4 vCPUs, summing to 5.3 min.", "r²SCAN single point, 14 runs (spin-polarised): from 22 s (22 atoms, 30 k-points, light settings) to 99 s (22 atoms, 32 k-points, light settings) on 16 vCPUs, summing to 13 min.", "r²SCAN relaxation (11 atoms, 100 k-points, spin-polarised, 7 steps): 2.5 min on 16 vCPUs (Intel Xeon).", "r²SCAN single point with band energies, 2 runs (11 atoms, 192 k-points, spin-polarised): 45 s (bands at 22 k-points) and 87 s (bands at 187 k-points) on 16 vCPUs (Intel Xeon).", "r²SCAN single point with band energies (11 atoms, 60 k-points, bands at 17 k-points, spin-polarised): 90 s on 4 vCPUs (Intel Xeon).", "r²SCAN+SOC single point with band energies, 2 runs (11 atoms, 60 k-points): 94 s (bands at 17 k-points) and 5.0 min (with a search for the band edges over many further k-points) on 16 vCPUs (Intel Xeon).", "Together these used 6.9 vCPU-hours."]}}